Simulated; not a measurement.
{"formula": "CaV2O4", "space_group": "P2_1/c", "property": "lattice thermal conductivity", "of": {"temperature_K": 300}, "method": {"name": "the phonons' Boltzmann equation with three-phonon, four-phonon and isotope scattering but none by spins, and wave-like tunnelling between branches, on forces from r²SCAN+U", "program": "The DFT code, phono3py 4.13 and FourPhonon 1.3, with our own scripts for the force constants", "known_error": "Our test against measurement left out runs that failed such a check."}, "notes": ["The forces are those of the antiferromagnetic state that was calculated, at 0 K. Heat that the spins carry is left out, and so is their scattering of phonons. That scattering would lower the lattice's part, above all where the spins are disordered. In our test at 300 K, MnF₂, MnO and MnTe, and NiO and Fe₂O₃ with a U, came out at 0.7 to 1.4 times their measured conductivities, but Cr₂O₃ at 3.4 times.", "An element's sites are numbered in the order in which the structure lists them.", "Wavevectors q are in the reciprocal axes of the conventional cell.", "The remaining notes are on the crystal's structure and ground state.", "In our tests on oxides, the gap in r²SCAN with a U missed measured ones by 0.5 eV on average, and was about as often too wide as too narrow.", "r²SCAN+U can choose the wrong magnetic order, or give one to a crystal that really has none.", "With a U, an order of the d orbitals can distort a crystal far more than it really does."], "caution": "Some of these results are doubtful; see the notes after them.", "values": {"conductivity_W_per_m_K": null}, "structure": {"cell": {"a": 3.022, "b": 10.664, "c": 9.205, "beta": 90.95}, "sites": [["Ca", "4e", 0.2388, 0.154, 0.2455], ["V", "4e", 0.2512, 0.1124, 0.5673], ["V", "4e", 0.2543, 0.6042, 0.5803], ["O", "4e", 0.223, 0.2185, 0.9788], ["O", "4e", 0.2495, 0.5722, 0.0807], ["O", "4e", 0.2604, 0.5254, 0.3821], ["O", "4e", 0.2699, 0.6632, 0.7897]], "relaxed_in": "r²SCAN+U (U = 1 eV on V)", "starting_structure": "a measured one from the Crystallography Open Database"}, "ground_state": {"method": "r²SCAN+U", "program": "dft", "energy_above_hull_meV_per_atom": 0, "magnetic_order": "antiferromagnetic"}, "notes_on_the_results": {"notes": ["The conductivity isn't settled, since the fitted force constants miss the cubic forces by 27.0%, where the limit is 25%. That is a failure of the fit, which in a magnet or a metal can come of the electrons changing their state as the atoms move.", "The solution itself came to 11.2 W/(m K), as a mean over directions. That and the figures below may be far off, and count as no values. The force constants were fitted to the forces in 36 randomly displaced supercells, with Born charges found by perturbation theory with PBEsol+U, on the crystal as relaxed in that, with a U of 2.4 eV on V.", "By direction, the solution came to 16.3 W/(m K) along a, 8.20 along b and 8.99 along c.", "The heat capacity is 2.99 MJ/(m³ K). In displacements as large as classical thermal motion's, the cubic forces are 15% of the harmonic ones. The strongest bonds set that figure, which says little of a loosely held atom. Over all the modes, most of which carry little heat, the phonons' widths are on average 1.1% of their frequencies. Four-phonon collisions make 3% of the scattering of those that carry the heat.", "Half of the heat is carried by phonons below 106 cm⁻¹, and nine tenths below 245, in a spectrum that reaches 679. Half is carried by free paths of over 35 nm, in modes that hold 1.0% of the heat capacity. Half is carried by phonons that are faster than 4.3 km/s, and half by those that live longer than 6.7 ps. These medians follow whichever modes still carry the heat, so more scattering can raise them.", "By frequency, in steps of 50 cm⁻¹ from zero, the shares of the heat are 11, 36, 23, 12, 10 and 5%, with 4% above 300. By branch, counted from the lowest at each wavevector, the first 6 carry 20, 21, 14, 4, 9 and 2%, and the other 78 together 30%.", "These are the 8 modes with the largest shares of the heat on this mesh of 195 wavevectors, each with its number of equivalent wavevectors, its frequency, speed and lifetime, and their joint share: branch 3 at q = (1/13, 0, 0), ×2, 69 cm⁻¹, 8.0 km/s, 29 ps, 4.4%; branch 2 at q = (1/13, 1/3, 0), ×4, 62 cm⁻¹, 4.6 km/s, 26 ps, 2.6%; branch 3 at q = (0, 0, 1/5), ×2, 59 cm⁻¹, 8.1 km/s, 20 ps, 2.5%; branch 2 at q = (0, 0, 1/5), ×2, 34 cm⁻¹, 4.6 km/s, 50 ps, 2.0%; branch 1 at q = (1/13, 0, 0), ×2, 40 cm⁻¹, 4.6 km/s, 37 ps, 1.9%; branch 5 at q = (0, 1/3, 1/5), ×4, 106 cm⁻¹, 6.8 km/s, 8.5 ps, 1.9%; branch 1 at q = (0, 0, 1/5), ×2, 33 cm⁻¹, 4.4 km/s, 44 ps, 1.7%; branch 1 at q = (0, 1/3, 0), ×2, 46 cm⁻¹, 4.3 km/s, 26 ps, 1.6%. The modes nearest Γ also stand for the longer waves that the mesh misses, so their shares, and those of the lowest frequencies, depend on the mesh.", "It would be 3% higher without four-phonon scattering, 1% higher with one isotope of each element, and 1% lower by relaxation times, which treat every collision as resisting the flow. Tunnelling between modes gives 5% of it, or 0.54 W/(m K), which is left out of the shares of the heat above. Our own correction for the longest sound waves, which phono3py's mesh samples poorly, gives 14% of the conductivity. In grains of 100 nm, whose walls scatter every phonon, it is 7.76 W/(m K), or 70% as much. Of the heat in those grains, tunnelling aside, half is carried below 132 cm⁻¹ and nine tenths below 266, and the lowest three branches carry 42%. With the bulk crystal's tunnelling, the conductivity within such a grain is 11.8 W/(m K) along a, 5.59 along b and 5.88 along c. Tunnelling isn't calculated again for the mean values without four-phonon scattering, with one isotope of each element and in grains, but is held at 0.54 W/(m K).", "By the fitted force constants, the lowest optical mode at Γ is 115 cm⁻¹, moving the atoms mostly along a, with 60% of its kinetic energy on V (60% on V1), 21% on O (16% on O2) and 19% on Ca; and the lowest mode of the waves that double the cell, at q = (0, 1/2, 0), is 68 cm⁻¹, with 50% of its kinetic energy on V (25% on V1 and 25% on V2), 30% on O and 20% on Ca.", "A separate calculation of its harmonic spectrum, by frozen waves, found no imaginary mode at its own wavevectors.", "The remaining notes are on the crystal's structure and ground state.", "The crystal's relaxation began in space group Pnma with 28 atoms in the primitive cell, and didn't keep that symmetry."]}, "run_times": {"this_property": ["Drawing of randomly displaced supercells: 6 s on 4 vCPUs (Intel Xeon).", "r²SCAN+U single point, 36 runs (spin-polarised): from 5.0 min (168 atoms, 2×2×2 k-mesh) to 20 min (280 atoms, 4 k-points) on 16 vCPUs (AMD EPYC), summing to 6.2 h.", "r²SCAN+U single point, 4 runs (280 atoms, spin-polarised): from 12 min (6 k-points) to 27 min (9 k-points) on 32 vCPUs (AMD EPYC), summing to 77 min.", "PBEsol+U single point, 3 runs (56 atoms, spin-polarised): from 16 s (20 k-points) to 43 s (72 k-points) on 16 vCPUs (AMD EPYC), summing to 89 s.", "PBEsol+U search for the lowest filling of the orbitals (56 atoms, 4 k-points, spin-polarised, light settings): 3.2 min on 16 vCPUs (AMD EPYC).", "PBEsol+U relaxation (56 atoms, 20 k-points, spin-polarised, 8 steps): 47 s on 16 vCPUs (AMD EPYC).", "PBEsol+U single point with band energies, 3 runs (56 atoms, 72 k-points, spin-polarised): from 78 s (bands at 31 k-points) to 1.9 min (bands at 70 k-points) on 16 vCPUs (AMD EPYC), summing to 4.6 min.", "PBEsol+U DFPT permittivity and Born charges with their ground state (56 atoms, 45 k-points, 96-point k-mesh for the field's response in a reduced basis, spin-polarised): 20 min on 32 vCPUs (AMD EPYC).", "phono3py and FourPhonon, phonon Boltzmann transport with three-phonon scattering and randomly sampled four-phonon processes, after a fit of force constants to given forces (28 atoms, 195 three-phonon q-points): 12 min on 16 vCPUs (AMD EPYC).", "Together these used 157 vCPU-hours."]}}